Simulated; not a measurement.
{"formula": "Ba2Bi2O2S3", "space_group": "C2/m", "property": "surface energy and band edges", "of": {"face": "(0 1 0)", "termination": "Ba2Bi2O2S3, with Ba2Bi2O2S3 at 2.03 Å beneath it as cut"}, "method": {"name": "r²SCAN+rVV10 on a slab, with HSE06 for the band edges that are marked so", "program": "dft", "known_error": "In our tests on ten faces, ionisation energies were on average 0.4 eV off in HSE06 and 0.8 in r²SCAN, and up to 1.1 and 1.7 too low (MgO), and seven faces' affinities 0.3 and 0.4 eV off on average, and up to 0.9 and 1.2; the surface energy is untested."}, "notes": ["The band edges are the crystal's own, and leave out the face's states in the gap.", "The cut breaks 7.4 Ba–S (3.36 to 3.57 Å), 7.4 Bi–S (2.79 to 2.91 Å) and 3.7 Ba–O (2.58 Å) bonds per nm², for the two new faces together.", "The slab is bare and stoichiometric. A learned potential (PET-OMat) chose its cut and starting positions, from which r²SCAN+rVV10 relaxed it, with its middle held. A reconstruction may have been missed.", "The remaining notes are on the crystal's structure and ground state.", "Without spin–orbit coupling, the gap in r²SCAN+rVV10 of a compound of Pb, Bi or Po can be far wider than the real one, as it is in PbTe and Bi₂Te₃.", "With spin–orbit coupling a gap in r²SCAN+rVV10 is usually too narrow, so it needn't be nearer the real one than the gap without."], "caution": "Some of these results are doubtful; see the notes after them.", "values": {"surface_energy_J_per_m2": 0.86, "ionisation_energy_eV": 4.42, "electron_affinity_eV": 2.54, "ionisation_energy_hse06_eV": 4.6, "electron_affinity_hse06_eV": 2.37, "gap_at_face_eV": 0.84, "filled_surface_states_above_valence_top_eV": 0.49, "empty_surface_states_below_conduction_bottom_eV": 0.55, "tensile_surface_stress_averaged_over_directions_N_per_m": 0.2, "outer_atoms_move_out_from_slab_middle_A": {"Bi": -0.17, "O": 0.08, "Ba": 0.04, "S": {"least": -0.21, "greatest": -0.01}}}, "structure": {"cell": {"a": 13.59, "b": 4.06, "c": 9.697, "beta": 124.8}, "sites": [["Ba", "4i", 0.0911, 0, 0.3905], ["Bi", "4i", 0.3139, 0, 0.8697], ["O", "4i", 0.3147, 0, 0.6573], ["S", "2a", 0, 0, 0], ["S", "4i", 0.3581, 0, 0.2723]], "relaxed_in": "r²SCAN+rVV10", "starting_structure": "a calculated one, made by putting other elements into a structure from the Materials Project or the Crystallography Open Database and relaxing it with the learned potential PET-OMat", "slab": {"atoms": 81, "thickness_A": 18.3, "surface_cell": {"a": 9.7, "b": 11.33, "gamma": 80.1}}}, "ground_state": {"method": "r²SCAN+rVV10", "program": "dft", "energy_above_hull_meV_per_atom": 0, "magnetic_order": "none"}, "notes_on_the_results": {"notes": ["The surface stress isn't converged with thickness: a thinner slab gives 0.7 N/m.", "The values leave out spin–orbit coupling, which takes the crystal's gap from 1.88 to 1.48 eV, and can move both band edges.", "Another cut of this face gives 0.69 J/m²."]}, "run_times": {"this_property": ["The learned potential PET-OMat, first guess at the structure, which DFT may not use (9 atoms): 6 s on 4 vCPUs (AMD EPYC).", "The learned potential PET-OMat, screening and relaxations of candidate slabs, 3 runs (at most 128 atoms): from 24 s (1 face) to 3.2 min (14 faces) on 16 vCPUs (AMD EPYC), summing to 4.5 min.", "r²SCAN+rVV10 relaxation in a fixed cell, 8 runs (cell with vacuum): from 14 s (18 atoms, 8 k-points, 8 steps) to 97 s (81 atoms, 4 k-points, 8 steps) on 16 vCPUs, summing to 6.8 min.", "r²SCAN+rVV10 single point, 4 runs: from 13 s (9 atoms, 72 k-points) to 35 s (18 atoms, 15 k-points, cell with vacuum) on 4 vCPUs (Intel Xeon), summing to 87 s.", "r²SCAN+rVV10 single point, 12 runs: from 7 s (9 atoms, 153 k-points) to 69 s (81 atoms, 6 k-points, cell with vacuum) on 16 vCPUs, summing to 6.0 min.", "r²SCAN+rVV10 single point with band energies, 4 runs (cell with vacuum): from 36 s (27 atoms, 15 k-points, bands at 32 k-points) to 2.0 min (54 atoms, 9 k-points, bands at 20 k-points) on 16 vCPUs, summing to 5.8 min.", "r²SCAN+rVV10 single point with band energies, 2 runs (9 atoms, bands at 1 k-point): 11 s (36 k-points) and 13 s (54 k-points) on 4 vCPUs (Intel Xeon).", "HSE06 single point with band energies (9 atoms, 54 k-points, bands at 4 k-points): 20 s on 16 vCPUs (Intel Xeon).", "HSE06 single point, 4 runs (cell with vacuum): from 38 s (18 atoms, 9 k-points) to 2.9 min (54 atoms, 4 k-points) on 16 vCPUs, summing to 6.8 min.", "Together these used 8.2 vCPU-hours.", "These runs were for 4 cuts of its faces together."]}}